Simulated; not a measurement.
{"formula": "Cd2(SO4)(OH)2", "space_group": "C2/c", "property": "phonon spectrum", "method": {"name": "harmonic phonons by finite displacements in r²SCAN", "program": "The DFT code for the forces and phonopy 4.13 for the interpolation, with our own scripts for the force constants and sums", "known_error": "In our tests of r²SCAN on insulators without moments, the highest optical frequency at Γ, without any longitudinal shift, was typically 1.3% from the measured one (91 crystals) and the entropy at 298 K 1.2% (62), with nine in ten within about 6 and 4%, but one soft polar mode was 30% too low."}, "notes": ["The force constants are from frozen waves at 6 distinct wavevectors, on a superlattice that is at least 12 Å across.", "The LO–TO splitting is from Born charges and ε∞ found by perturbation theory with r²SCAN.", "The optical frequencies at Γ are without the shift of the longitudinal modes.", "The sums over the modes are given whether or not the crystal survives to each temperature, and leave out anharmonicity and thermal expansion.", "An instability between the calculated wavevectors could be missed, as could a weak one to a uniform strain.", "The Debye temperature is that of a Debye spectrum with the same mean frequency, and can lie far from the usual one, which rests on the sound waves.", "The dispersion's lines are in the reciprocal axes of the conventional cell, and run from Γ up to the wave that doubles the primitive cell. A point with * is interpolated, which is least sure for the lowest branches, and can make a real mode imaginary. At ζ = 0 the longitudinal modes have their shift for that direction.", "Wavevectors q are in the reciprocal axes of the conventional cell.", "The remaining notes are on the crystal's structure and ground state.", "The gap in r²SCAN is typically 20 to 30% too narrow, by our tests."], "structure": {"cell": {"a": 11.602, "b": 7.753, "c": 6.485, "beta": 116.74}, "sites": [["Cd", "8f", 0.2487, 0.0974, 0.1866], ["H", "8f", 0.0904, 0.1398, 0.6931], ["S", "4e", 0, 0.3132, 0.25], ["O", "8f", 0.0417, 0.2056, 0.108], ["O", "8f", 0.1093, 0.4248, 0.4058], ["O", "8f", 0.1816, 0.1335, 0.7995]], "relaxed_in": "r²SCAN", "starting_structure": "a calculated one from the Materials Project"}, "values": {"has_imaginary_modes": false, "highest_frequency_cm-1": 3674, "optical_frequencies_at_gamma_cm-1": [62, 62, 70, 73, 89, 89, 98, 102, 104, 114, 116, 123, 130, 133, 145, 165, 170, 204, 219, 222, 226, 274, 306, 310, 314, 327, 344, 353, 359, 405, 418, 419, 423, 434, 454, 481, 494, 587, 595, 598, 602, 610, 615, 698, 705, 769, 798, 893, 905, 923, 934, 980, 981, 1049, 1070, 1088, 1092, 1124, 1136, 3653, 3654, 3654, 3655], "highest_longitudinal_frequency_at_gamma_cm-1": 3674, "frequencies_at_zone_boundary_cm-1": {"q = (1, 0, 0)": [44, 61, 65, 70, 72, 81, 82, 83, 92, 113, 113, 115, 121, 125, 132, 136, 151, 165, 167, 183, 204, 206, 211, 230, 280, 310, 312, 314, 328, 344, 350, 351, 402, 417, 420, 421, 450, 454, 486, 486, 586, 595, 595, 604, 613, 623, 699, 704, 773, 792, 893, 904, 919, 936, 982, 982, 1043, 1087, 1101, 1114, 1143, 1152, 3652, 3653, 3657, 3666], "q = (1, 0, 1/2)": [46, 46, 67, 67, 78, 78, 81, 81, 97, 97, 104, 104, 120, 120, 121, 121, 148, 148, 172, 172, 200, 200, 208, 208, 291, 291, 330, 330, 341, 341, 354, 354, 414, 414, 423, 423, 446, 446, 483, 483, 588, 588, 606, 606, 625, 625, 718, 718, 780, 780, 898, 898, 929, 929, 981, 981, 1063, 1063, 1093, 1093, 1152, 1152, 3651, 3651, 3658, 3658], "q = (1/2, 1/2, 1/2)": [46, 49, 61, 69, 69, 78, 80, 83, 88, 101, 102, 111, 113, 123, 123, 144, 145, 150, 166, 171, 202, 202, 219, 220, 296, 299, 318, 325, 332, 336, 342, 347, 413, 418, 419, 427, 443, 450, 482, 492, 586, 588, 604, 604, 626, 628, 714, 715, 781, 781, 897, 898, 933, 937, 981, 981, 1062, 1070, 1085, 1095, 1136, 1163, 3651, 3652, 3656, 3662], "q = (1/2, 1/2, 0)": [50, 51, 57, 67, 75, 76, 80, 91, 92, 102, 104, 113, 114, 116, 124, 131, 153, 155, 170, 174, 202, 208, 212, 228, 289, 289, 320, 324, 334, 335, 341, 348, 416, 417, 425, 429, 446, 447, 487, 488, 594, 594, 599, 602, 614, 617, 699, 704, 771, 799, 893, 904, 938, 940, 980, 982, 1047, 1075, 1095, 1127, 1132, 1142, 3653, 3654, 3656, 3660], "q = (0, 0, 1/2)": [51, 51, 57, 57, 64, 64, 78, 78, 94, 94, 107, 107, 114, 114, 121, 121, 159, 159, 182, 182, 213, 213, 225, 225, 292, 292, 318, 318, 338, 338, 347, 347, 405, 405, 423, 423, 447, 447, 487, 487, 588, 588, 603, 603, 629, 629, 716, 716, 785, 785, 897, 897, 928, 928, 981, 981, 1071, 1071, 1094, 1094, 1144, 1144, 3652, 3652, 3663, 3663]}, "dispersion_cm-1": {"(ζ, 0, 0)": {"ζ = 0": [0, 0, 0, 62, 62, 70, 73, 89, 89, 98, 102, 105, 114, 116, 123, 130, 138, 145, 169, 175, 219, 222, 226, 261, 274, 306, 311, 314, 327, 344, 359, 361, 406, 418, 419, 423, 434, 454, 481, 494, 587, 595, 599, 602, 615, 617, 698, 705, 769, 798, 893, 905, 923, 934, 980, 981, 1049, 1088, 1092, 1109, 1136, 1158, 3654, 3654, 3655, 3669], "ζ = 1/2*": [33, 42, 63, 65, 65, 74, 81, 87, 88, 98, 110, 112, 118, 121, 126, 130, 140, 159, 171, 171, 212, 214, 220, 246, 277, 308, 312, 313, 327, 345, 354, 357, 404, 418, 419, 419, 444, 454, 483, 491, 586, 595, 597, 604, 614, 620, 698, 704, 771, 795, 893, 904, 922, 935, 981, 982, 1046, 1087, 1096, 1112, 1140, 1156, 3653, 3654, 3656, 3668], "ζ = 1": [44, 61, 65, 70, 72, 81, 82, 83, 92, 113, 113, 115, 121, 125, 132, 136, 151, 165, 167, 183, 204, 206, 211, 230, 280, 310, 312, 314, 328, 344, 350, 351, 402, 417, 420, 421, 450, 454, 486, 486, 586, 595, 595, 604, 613, 623, 699, 704, 773, 792, 893, 904, 919, 936, 982, 982, 1043, 1087, 1101, 1114, 1143, 1152, 3652, 3653, 3657, 3666]}, "(0, ζ, 0)": {"ζ = 0": [0, 0, 0, 62, 62, 70, 73, 89, 89, 102, 105, 114, 116, 123, 126, 131, 133, 145, 165, 169, 204, 219, 226, 234, 274, 306, 311, 314, 327, 344, 353, 359, 405, 418, 422, 434, 454, 455, 481, 495, 595, 598, 598, 602, 610, 615, 698, 705, 769, 808, 893, 905, 934, 948, 980, 981, 1049, 1070, 1092, 1124, 1136, 1138, 3653, 3654, 3654, 3655], "ζ = 1/2*": [40, 49, 64, 73, 76, 79, 84, 85, 89, 96, 105, 112, 114, 116, 127, 133, 155, 155, 161, 177, 199, 212, 216, 226, 288, 289, 315, 330, 332, 333, 344, 346, 415, 418, 423, 431, 446, 451, 483, 491, 593, 596, 597, 602, 609, 618, 699, 705, 770, 800, 893, 904, 938, 941, 980, 982, 1046, 1087, 1087, 1127, 1132, 1138, 3653, 3653, 3656, 3660], "ζ = 1": [44, 61, 65, 70, 72, 81, 82, 83, 92, 113, 113, 115, 121, 125, 132, 136, 151, 165, 167, 183, 204, 206, 211, 230, 280, 310, 312, 314, 328, 344, 350, 351, 402, 417, 420, 421, 450, 454, 486, 486, 586, 595, 595, 604, 613, 623, 699, 704, 773, 792, 893, 904, 919, 936, 982, 982, 1043, 1087, 1101, 1114, 1143, 1152, 3652, 3653, 3657, 3666]}, "(0, 0, ζ)": {"ζ = 0": [0, 0, 0, 62, 62, 70, 73, 89, 98, 98, 102, 105, 114, 117, 123, 130, 133, 145, 169, 195, 211, 219, 222, 226, 274, 311, 314, 320, 327, 344, 354, 359, 405, 418, 419, 423, 434, 454, 481, 494, 587, 595, 601, 602, 615, 636, 705, 732, 769, 798, 893, 905, 923, 934, 980, 981, 1049, 1088, 1092, 1093, 1136, 1156, 3654, 3654, 3655, 3668], "ζ = 1/4*": [33, 34, 55, 62, 65, 65, 73, 83, 94, 100, 105, 107, 109, 113, 118, 124, 147, 160, 174, 184, 209, 219, 221, 228, 282, 303, 314, 321, 331, 344, 351, 352, 401, 416, 421, 421, 440, 452, 482, 493, 587, 592, 602, 603, 620, 634, 708, 727, 774, 795, 894, 902, 924, 932, 981, 981, 1056, 1086, 1090, 1095, 1137, 1153, 3651, 3654, 3658, 3666], "ζ = 1/2": [51, 51, 57, 57, 64, 64, 78, 78, 94, 94, 107, 107, 114, 114, 121, 121, 159, 159, 182, 182, 213, 213, 225, 225, 292, 292, 318, 318, 338, 338, 347, 347, 405, 405, 423, 423, 447, 447, 487, 487, 588, 588, 603, 603, 629, 629, 716, 716, 785, 785, 897, 897, 928, 928, 981, 981, 1071, 1071, 1094, 1094, 1144, 1144, 3652, 3652, 3663, 3663]}}, "density_of_states": {"bin_width_cm-1": 200, "percent_of_modes": [30, 18, 15, 12, 9, 9, 0, 0, 0, 0, 0, 0, 0, 0, 0, 0, 0, 0, 6]}, "mean_frequency_cm-1": 645, "mean_frequency_by_element_cm-1": {"Cd": 121, "H": 1685, "S": 671, "O": 468}, "debye_temperature_of_the_mean_frequency_K": 1236, "widest_gap_cm-1": 2473, "branch_groups": [{"branches": 24, "range_cm-1": [0, 261], "kinetic_energy_percent": {"Cd": 46, "O": 46}}, {"branches": 8, "range_cm-1": [274, 366], "kinetic_energy_percent": {"O": 85}}, {"branches": 6, "range_cm-1": [400, 455], "kinetic_energy_percent": {"O": 92}}, {"branches": 2, "range_cm-1": [480, 495], "kinetic_energy_percent": {"O": 97}}, {"branches": 6, "range_cm-1": [584, 636], "kinetic_energy_percent": {"O": 74, "S": 22}}, {"branches": 2, "range_cm-1": [698, 742], "kinetic_energy_percent": {"H": 76, "O": 23}}, {"branches": 2, "range_cm-1": [769, 808], "kinetic_energy_percent": {"H": 88, "O": 11}}, {"branches": 2, "range_cm-1": [893, 905], "kinetic_energy_percent": {"H": 94}}, {"branches": 2, "range_cm-1": [919, 948], "kinetic_energy_percent": {"H": 92}}, {"branches": 2, "range_cm-1": [980, 982], "kinetic_energy_percent": {"O": 98}}, {"branches": 6, "range_cm-1": [1043, 1178], "kinetic_energy_percent": {"O": 54, "S": 44}}, {"branches": 4, "range_cm-1": [3651, 3674], "kinetic_energy_percent": {"H": 94}}], "zero_point_energy_meV_per_atom": 119.9, "vibrational_free_energy_meV_per_atom": {"50 K": 119, "100 K": 117, "200 K": 107, "298 K": 90, "600 K": 9, "1000 K": -148}, "vibrational_entropy_J_per_K_mol_atoms": {"50 K": 2.3, "100 K": 6.4, "200 K": 13.4, "298 K": 19.1, "600 K": 32.0, "1000 K": 43.0}, "isochoric_heat_capacity_J_per_K_mol_atoms": {"50 K": 4.1, "100 K": 7.8, "200 K": 12.7, "298 K": 15.9, "600 K": 20.5, "1000 K": 22.5}, "isochoric_specific_heat_at_298_K_J_per_g_K": 0.493, "mean_on_site_force_constant_N_per_m": {"Cd": 146, "H": 275, "S": 1188, "O": 357}, "rms_displacement_along_one_axis_at_298_K_Å": {"Cd": 0.104, "H": 0.17, "S": 0.098, "O": 0.125}, "rms_displacement_along_one_axis_at_0_K_Å": {"Cd": 0.041, "H": 0.136, "S": 0.045, "O": 0.065}, "rms_displacement_by_axis_at_298_K_Å": {"Cd": {"a": 0.114, "b": 0.097, "c": 0.097}, "H": {"a": 0.153, "b": 0.18, "c": 0.195}, "S": {"a": 0.093, "b": 0.104, "c": 0.106}, "O": {"a": 0.124, "b": 0.134, "c": 0.128}}}, "ground_state": {"method": "r²SCAN", "program": "dft", "energy_above_hull_meV_per_atom": 0, "magnetic_order": "none"}, "notes_on_the_results": {"notes": ["The zone's boundary is listed only where a wave doubles the cell. The softest mode there has 83% of its kinetic energy on Cd and 15% on O. H moves furthest."]}, "run_times": {"this_property": ["r²SCAN single point, 152 runs: from 7 s (22 atoms, 64 k-points) to 30 s (44 atoms, 32 k-points) on 16 vCPUs (AMD EPYC), summing to 45 min.", "r²SCAN DFPT permittivity and Born charges with their ground state (22 atoms, 36 k-points, further k-points of its own for the field's response): 24 s on 16 vCPUs (AMD EPYC).", "phonopy, phonon spectrum and thermal properties from given force constants (22 atoms): 7 s on 4 vCPUs (AMD EPYC).", "phonopy, phonon density of states from given force constants (22 atoms): 4 s on 4 vCPUs (AMD EPYC).", "phonopy, phonon dispersion from given force constants (22 atoms): 2 s on 4 vCPUs (AMD EPYC).", "Together these used 12 vCPU-hours."]}}